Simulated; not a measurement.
{"formula": "Sc2CoSb", "space_group": "P2_1/m", "property": "relaxed structure and formation energy", "method": {"name": "r²SCAN", "program": "dft", "known_error": "On magnetic metals in our tests, it missed measured formation enthalpies by 0.08 eV per atom and volumes by 2% on average. Its competing phases and elements may have used any of our builds. Put on one zero, their energies agreed within 0.13 meV per atom in nine of ten, but about one magnetic run in fifty ended in another state."}, "notes": ["A learned potential took the relaxation's first steps, and DFT finished it. No distortion of lower symmetry was looked for, except any that an order of spins or orbitals brings, so the crystal may be unstable against one.", "The values with spin–orbit coupling rest on a further run, with no atom moved and the spins started along c. All the others leave it out.", "The hull is built from a list of measured and predicted phases of these elements, in the same method. Most of those were relaxed by a learned potential and then loosely by DFT, which in a few left the potential's cell as it was.", "In our tests the cohesive energies of 22 transition metals missed by 0.4 eV per atom on average, and a compound carries its elements' errors in proportion.", "A label such as Sc1 counts that element's sites, in the structure's order.", "The formation energy is relative to hcp Sc (ferromagnetic in r²SCAN, unlike the real metal; the moments lower that metal by about 40 meV per Sc atom), ferromagnetic fcc Co (lower in r²SCAN than its usual form) and rhombohedral Sb.", "Our list of phases has no other structure of this formula, so none was compared.", "r²SCAN puts the magnetic metals Cr, Fe and Co too low in energy beside many of their compounds, so one that has been made can seem unstable, most of all where that element is among its competing phases. In our tests, the formation energies of CoSb, Co₂P, Zr₂Co, HfCo₂, FeGe, FeSi and Cr₃Si lay about 0.1 to 0.2 eV per atom above measured ones, but those of Pt's alloys with Cr or Fe (CrPt₃, FePt, FePt₃ and Fe₃Pt) lay about as far below.", "r²SCAN can give a metal moments that are too large, or that the real one lacks, and can choose the wrong order."], "caution": "Some of these results are doubtful; see the notes after them.", "structure": {"cell": {"a": 5.708, "b": 4.152, "c": 7.308, "beta": 113.47}, "sites": [["Sc", "2e", 0.1588, 0.25, 0.404], ["Sc", "2e", 0.771, 0.25, 0.9447], ["Co", "2e", 0.1471, 0.25, 0.7986], ["Sb", "2e", 0.5997, 0.25, 0.2782]], "relaxed_in": "r²SCAN", "before_relaxation": {"source": "a calculated one from the Alexandria database", "space_group": "P2_1/m", "cell": {"a": 5.718, "b": 4.155, "c": 7.188, "beta": 113.1}, "sites": [["Sc", "2e", 0.156, 0.25, 0.405], ["Sc", "2e", 0.7731, 0.25, 0.9436], ["Co", "2e", 0.1527, 0.25, 0.7991], ["Sb", "2e", 0.5957, 0.25, 0.277]]}}, "values": {"formation_energy_eV_per_atom": -0.613, "energy_above_hull_meV_per_atom": 117, "cohesive_energy_eV_per_atom": 4.44, "band_gap_eV": 0.0, "states_at_fermi_level_per_eV_per_atom": 0.05, "unenhanced_sommerfeld_coefficient_mJ_per_K2_per_mol_of_atoms": 0.13, "density_g_per_cm3": 5.66, "volume_Å3_per_atom": 19.86, "magnetic_order": "antiferromagnetic", "kind_of_order_is_decided_in_this_method": true, "net_moment_μB_per_formula_unit": 0.0, "formation_energy_with_spin_orbit_eV_per_atom": -0.612, "band_gap_with_spin_orbit_eV": 0.0, "states_at_fermi_level_with_spin_orbit_per_eV_per_atom": 0.05, "dimensions_of_bonding": 3, "is_polar": false, "nearest_neighbours_Å": {"Co–Sb": 2.71, "Sc–Co": 2.71}, "neighbours": {"Sc1": "3 Co (2 at 2.74 and 1 at 2.91 Å), 4 Sb (1 at 2.95, 1 at 3.00 and 2 at 3.01 Å) and 5 Sc (1 at 3.20, 2 at 3.40 and 2 at 3.43 Å)", "Sc2": "4 Co (2 at 2.71, 1 at 2.75 and 1 at 3.29 Å), 3 Sb (2 at 2.95 and 1 at 2.97 Å) and 5 Sc (2 at 3.18, 1 at 3.20 and 2 at 3.43 Å)", "Co": "7 Sc (6 at 2.71 to 2.91 and 1 at 3.29 Å) and 3 Sb (2 at 2.71 and 1 at 3.43 Å)", "Sb": "3 Co (2 at 2.71 and 1 at 3.43 Å) and 7 Sc at 2.95 to 3.01 Å"}, "lowest_mixture_of_other_formulas": [{"formula": "Sc5Sb3", "space_group": "Pnma", "share_of_atoms": 0.5, "formation_energy_eV_per_atom": -0.973, "structure_is_from": "the Materials Project"}, {"formula": "ScCo2", "space_group": "Fd-3m", "share_of_atoms": 0.375, "formation_energy_eV_per_atom": -0.275, "structure_is_from": "the Materials Project"}, {"formula": "ScSb", "space_group": "Fm-3m", "share_of_atoms": 0.125, "formation_energy_eV_per_atom": -1.121, "structure_is_from": "the Materials Project"}], "energy_above_that_mixture_meV_per_atom": 117}, "notes_on_the_results": {"notes": ["The states at the Fermi level are averaged over about 0.1 eV. Its bands overlap so little that this average may be what gives it most of them, so they and the Sommerfeld coefficient are only rough.", "A non-collinear magnetic order, of which none was calculated, is likely to be lower.", "Any gap is under 0.05 eV, as the valence and conduction bands touch or nearly do. They are at most 0.02 eV apart.", "With spin–orbit coupling any gap is at most 0.02 eV.", "Its bands, in r²SCAN, touch or overlap only slightly, and that functional can close a real gap."]}, "run_times": {"relaxation_and_ground_state": ["The learned potential PET-OMat, first guess at the structure, which DFT may not use (8 atoms): 10 s on 4 vCPUs (AMD EPYC).", "r²SCAN single point, 5 runs (8 atoms): from 16 s (210 k-points, light settings) to 45 s (210 k-points, spin-polarised, light settings) on 4 vCPUs (Intel Xeon), summing to 2.5 min.", "r²SCAN single point, 18 runs (spin-polarised): from 11 s (8 atoms, 240 k-points, light settings) to 69 s (16 atoms, 288 k-points) on 16 vCPUs (Intel Xeon), summing to 7.6 min.", "r²SCAN relaxation, 4 runs (spin-polarised): from 25 s (8 atoms, 240 k-points, 6 steps) to 79 s (16 atoms, 120 k-points, 5 steps) on 16 vCPUs (Intel Xeon), summing to 3.0 min.", "r²SCAN single point with band energies, 2 runs (16 atoms, 288 k-points, spin-polarised): 44 s (bands at 19 k-points) and 70 s (bands at 128 k-points) on 16 vCPUs (Intel Xeon).", "r²SCAN single point with density of states (16 atoms, 70 k-points, 560-point k-mesh for the density of states, spin-polarised): 80 s on 16 vCPUs (Intel Xeon).", "r²SCAN+SOC single point with density of states (16 atoms, 70 k-points, 560-point k-mesh for the density of states): 19 min on 16 vCPUs (Intel Xeon).", "r²SCAN+SOC single point with band energies (16 atoms, 70 k-points, bands at 14 k-points): 84 s on 16 vCPUs (Intel Xeon).", "Together these used 9.2 vCPU-hours."]}}